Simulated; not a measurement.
{"formula": "Ta6MnAl6", "space_group": "R-3m", "property": "relaxed structure and formation energy", "method": {"name": "r²SCAN", "program": "dft", "known_error": "On magnetic metals in our tests, it missed measured formation enthalpies by 0.08 eV per atom and volumes by 2% on average. Its competing phases and elements may have used any of our builds. Put on one zero, their energies agreed within 0.13 meV per atom in nine of ten, but about one magnetic run in fifty ended in another state."}, "notes": ["A learned potential took the relaxation's first steps, and DFT finished it. No distortion of lower symmetry was looked for, except any that an order of spins or orbitals brings, so the crystal may be unstable against one.", "The values with spin–orbit coupling rest on a further run, with no atom moved and the spins started along c. All the others leave it out.", "The hull is built from a list of measured and predicted phases of these elements, in the same method. Most of those were relaxed by a learned potential and then loosely by DFT, which in a few left the potential's cell as it was.", "In our tests the cohesive energies of 22 transition metals missed by 0.4 eV per atom on average, and a compound carries its elements' errors in proportion.", "The states at the Fermi level are averaged over about 0.1 eV.", "A label such as Ta1 counts that element's sites, in the structure's order.", "The formation energy is relative to bcc Ta, antiferromagnetic δ-Mn (lower in r²SCAN than its usual form) and fcc Al.", "Our list of phases has no other structure of this formula, so none was compared.", "r²SCAN can give a metal moments that are too large, or that the real one lacks, and can choose the wrong order."], "caution": "Some of these results are doubtful; see the notes after them.", "structure": {"cell": {"a": 5.113, "c": 27.407}, "sites": [["Ta", "6c", 0, 0, 0.1674], ["Ta", "6c", 0, 0, 0.3517], ["Ta", "6c", 0, 0, 0.4546], ["Mn", "3a", 0, 0, 0], ["Al", "18h", 0.1659, 0.8341, 0.7423]], "relaxed_in": "r²SCAN", "before_relaxation": {"source": "a calculated one, made by putting other elements into a structure from the Materials Project or the Crystallography Open Database and relaxing it with the learned potential PET-OMat", "space_group": "R-3m", "cell": {"a": 5.125, "c": 27.464}, "sites": [["Ta", "6c", 0, 0, 0.1682], ["Ta", "6c", 0, 0, 0.3516], ["Ta", "6c", 0, 0, 0.4541], ["Mn", "3a", 0, 0, 0], ["Al", "18h", 0.1663, 0.8337, 0.7412]]}}, "values": {"formation_energy_eV_per_atom": -0.331, "energy_above_hull_meV_per_atom": 8, "cohesive_energy_eV_per_atom": 5.91, "band_gap_eV": 0.0, "states_at_fermi_level_per_eV_per_atom": 0.37, "unenhanced_sommerfeld_coefficient_mJ_per_K2_per_mol_of_atoms": 0.86, "density_g_per_cm3": 10.46, "volume_Å3_per_atom": 15.91, "magnetic_order": "antiferromagnetic", "kind_of_order_is_decided_in_this_method": true, "net_moment_μB_per_formula_unit": 0.0, "formation_energy_with_spin_orbit_eV_per_atom": -0.336, "band_gap_with_spin_orbit_eV": 0.0, "states_at_fermi_level_with_spin_orbit_per_eV_per_atom": 0.37, "dimensions_of_bonding": 3, "is_polar": false, "nearest_neighbours_Å": {"Ta–Ta": 2.49, "Al–Al": 2.55, "Mn–Al": 2.55, "Ta–Al": 2.85}, "neighbours": {"Ta1": "6 Al (3 at 2.88 and 3 at 2.92 Å) and 9 Ta (3 at 2.95, 3 at 3.20 and 3 at 3.21 Å)", "Ta2": "4 Ta (1 at 2.82 and 3 at 3.12 Å), 9 Al (3 at 2.97 and 6 at 3.00 Å) and 3 Mn at 2.99 Å", "Ta3": "8 Ta (1 at 2.49, 1 at 2.82 and 6 at 3.20 to 3.21 Å) and 6 Al at 2.85 Å", "Mn": "6 Al at 2.55 Å and 6 Ta at 2.99 Å [icosahedron]", "Al": "4 Al (2 at 2.55 and 2 at 2.57 Å), 1 Mn at 2.55 Å and 7 Ta at 2.85 to 3.00 Å [icosahedron]"}, "lowest_mixture_of_other_formulas": [{"formula": "Ta2MnAl3", "space_group": "R-3m", "share_of_atoms": 0.462, "formation_energy_eV_per_atom": -0.365, "structure_is_from": "Alexandria"}, {"formula": "Ta2Al", "space_group": "P4_2/mnm", "share_of_atoms": 0.415, "formation_energy_eV_per_atom": -0.302, "structure_is_from": "the Materials Project"}, {"formula": "TaAl3", "space_group": "I4/mmm", "share_of_atoms": 0.123, "formation_energy_eV_per_atom": -0.369, "structure_is_from": "the Materials Project"}], "energy_above_that_mixture_meV_per_atom": 8}, "notes_on_the_results": {"notes": ["A non-collinear magnetic order, of which none was calculated, is likely to be lower.", "In its magnetic order, a distortion shifts atoms by up to 0.01 Å, which is averaged out in the structure that is given."]}, "run_times": {"relaxation_and_ground_state": ["The learned potential PET-OMat, first guess at the structure, which DFT may not use (13 atoms): 9 s on 4 vCPUs (AMD EPYC).", "r²SCAN single point, 3 runs (13 atoms, spin-polarised): from 10 s (49 k-points) to 13 s (196 k-points, light settings) on 4 vCPUs (AMD EPYC), summing to 35 s.", "r²SCAN single point, 6 runs (spin-polarised): from 11 s (13 atoms, 500 k-points) to 26 s (26 atoms, 240 k-points) on 16 vCPUs (AMD EPYC), summing to 98 s.", "r²SCAN relaxation, 2 runs (spin-polarised): 13 s (13 atoms, 242 k-points, 5 steps) and 25 s (26 atoms, 120 k-points, 4 steps) on 16 vCPUs (AMD EPYC).", "r²SCAN single point with band energies (26 atoms, 240 k-points, bands at 182 k-points, spin-polarised): 72 s on 16 vCPUs (AMD EPYC).", "r²SCAN single point with density of states (26 atoms, 48 k-points, 384-point k-mesh for the density of states, spin-polarised): 29 s on 16 vCPUs (AMD EPYC).", "r²SCAN+SOC single point with density of states (26 atoms, 48 k-points, 384-point k-mesh for the density of states): 2.0 min on 16 vCPUs (AMD EPYC).", "Together these used 98 vCPU-minutes."]}}